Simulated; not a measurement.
{"formula": "CuMg5Ni2O8", "space_group": "P4/mmm", "property": "relaxed structure and formation energy", "method": {"name": "r²SCAN+U (U = 2.4 eV on Ni)", "program": "dft", "known_error": "On oxides and halides with a U in our tests, it missed measured formation enthalpies by 0.03 eV per atom and volumes by 1% on average. Its competing phases and elements may have used any of our builds. Put on one zero, their energies agreed within 0.13 meV per atom in nine of ten, but about one magnetic run in fifty ended in another state."}, "notes": ["A learned potential took the relaxation's first steps, and DFT finished it. No distortion of lower symmetry was looked for, except any that an order of spins or orbitals brings, so the crystal may be unstable against one.", "The hull is built from a list of measured and predicted phases of these elements, in the same method. Most of those were relaxed by a learned potential and then loosely by DFT, which in a few left the potential's cell as it was.", "The energies of the metals with a U, and of O₂, F₂ and Cl₂, each have a shift that is fitted to measured formation enthalpies.", "The states at the Fermi level are averaged over about 0.1 eV.", "A label such as Mg1 counts that element's sites, in the structure's order.", "The formation energy is relative to fcc Cu, hcp Mg, Ni's fitted energy and O₂'s fitted energy.", "Our list of phases has no other structure of this formula, so none was compared.", "r²SCAN binds monovalent Cu in oxides too weakly against divalent Cu and the metal, by about 0.1 eV for each Cu atom in our test against measurement. So it makes Cu₂O unstable against CuO and Cu, though the real one is stable.", "r²SCAN+U can choose the wrong magnetic order, or give one to a crystal that really has none."], "caution": "Some of these results are doubtful; see the notes after them.", "structure": {"cell": {"a": 4.193, "c": 8.393}, "sites": [["Cu", "1a", 0, 0, 0], ["Mg", "1c", 0.5, 0.5, 0], ["Mg", "4i", 0, 0.5, 0.2514], ["Ni", "1b", 0, 0, 0.5], ["Ni", "1d", 0.5, 0.5, 0.5], ["O", "2e", 0, 0.5, 0.5], ["O", "2f", 0, 0.5, 0], ["O", "2g", 0, 0, 0.2539], ["O", "2h", 0.5, 0.5, 0.2492]], "relaxed_in": "r²SCAN+U (U = 2.4 eV on Ni)", "before_relaxation": {"source": "a calculated one, made by putting other elements into a structure from the Materials Project or the Crystallography Open Database and relaxing it with the learned potential PET-OMat", "space_group": "P4/mmm", "cell": {"a": 4.231, "c": 8.543}, "sites": [["Cu", "1a", 0, 0, 0], ["Mg", "1c", 0.5, 0.5, 0], ["Mg", "4i", 0, 0.5, 0.2515], ["Ni", "1b", 0, 0, 0.5], ["Ni", "1d", 0.5, 0.5, 0.5], ["O", "2e", 0, 0.5, 0.5], ["O", "2f", 0, 0.5, 0], ["O", "2g", 0, 0, 0.2546], ["O", "2h", 0.5, 0.5, 0.249]]}}, "values": {"formation_energy_eV_per_atom": -2.303, "energy_above_hull_meV_per_atom": 27, "band_gap_eV": 0.0, "states_at_fermi_level_per_eV_per_atom": 0.11, "unenhanced_sommerfeld_coefficient_mJ_per_K2_per_mol_of_atoms": 0.26, "density_g_per_cm3": 4.84, "volume_Å3_per_atom": 9.22, "magnetic_order": "antiferromagnetic", "kind_of_order_is_decided_in_this_method": true, "net_moment_μB_per_formula_unit": 0.0, "dimensions_of_bonding": 3, "is_polar": false, "nearest_neighbours_Å": {"Ni–O": 2.07, "Mg–O": 2.09, "Cu–O": 2.1}, "neighbours": {"Cu": "6 O (4 at 2.10 and 2 at 2.13 Å) [CuO₆ octahedron]", "Mg1 and Mg2": "6 O at 2.09 to 2.11 Å [MgO₆ octahedron]", "Ni1 and Ni2": "6 O at 2.07 to 2.11 Å [NiO₆ octahedron]", "O1": "2 Mg at 2.09 Å and 4 Ni at 2.10 Å", "O2": "2 Cu at 2.10 Å and 4 Mg (2 at 2.10 and 2 at 2.11 Å)", "O3": "1 Ni at 2.07 Å, 4 Mg at 2.10 Å and 1 Cu at 2.13 Å", "O4": "5 Mg (1 at 2.09 and 4 at 2.10 Å) and 1 Ni at 2.11 Å"}, "shortest_distances_of_other_pairs_Å": {"Mg–Ni": 2.96, "Cu–Mg": 2.96, "Mg–Mg": 2.96, "Ni–Ni": 2.96}, "lowest_mixture_of_other_formulas": [{"formula": "Mg3NiO4", "space_group": "Pm-3m", "share_of_atoms": 0.812, "formation_energy_eV_per_atom": -2.607, "structure_is_from": "the Materials Project"}, {"formula": "CuO", "space_group": "C2/c", "share_of_atoms": 0.125, "formation_energy_eV_per_atom": -0.845, "structure_is_from": "the Materials Project"}, {"formula": "MgNi3O4", "space_group": "Pm-3m", "share_of_atoms": 0.062, "formation_energy_eV_per_atom": -1.7, "structure_is_from": "our own calculations"}], "energy_above_that_mixture_meV_per_atom": 27}, "notes_on_the_results": {"notes": ["Through its 6 O, Cu shares edges with 12 Mg, and corners with 4 Cu (Cu–O–Cu 180°) and 2 Ni. Through its 6 O, Mg1 shares edges with 4 Cu and 8 Mg, and corners with 4 Mg (Mg–O–Mg 180°) and 2 Ni. Through its 6 O, Mg2 shares edges with 2 Cu, 6 Mg and 4 Ni, and corners with 6 Mg (Mg–O–Mg 179 to 180°). Through its 6 O, Ni1 shares edges with 8 Mg and 4 Ni, and corners with 2 Cu and 4 Ni (Ni–O–Ni 180°). Through its 6 O, Ni2 shares edges with 8 Mg and 4 Ni, and corners with 2 Mg and 4 Ni (Ni–O–Ni 180°).", "Occupations of the d shells' natural orbitals, out of 1 for each spin, with U = 2.4 eV on Ni: Ni1, majority 1.00 × 3, 0.99, 0.98 and minority 1.00 × 3, 0.18, 0.16; Ni2, majority 1.00 × 4, 0.99 and minority 1.00 × 3, 0.16 × 2.", "The electrons with a U may settle in several states, and this is the lowest that a search found in this cell.", "Its Fermi level lies about 0.8 eV below a gap of about 1.7 eV, with 2 holes between them for every 32 atoms.", "The crystal comes out as a metal with its U, which suits insulators: a U favours moments, and an order of charges or orbitals that would open a gap can be missed."]}, "run_times": {"relaxation_and_ground_state": ["The learned potential PET-OMat, first guess at the structure, which DFT may not use (16 atoms): 11 s on 4 vCPUs (AMD EPYC).", "r²SCAN+U single point, 2 runs (16 atoms, spin-polarised): 1.7 min (128 k-points, light settings) and 2.4 min (64 k-points) on 4 vCPUs (Intel Xeon).", "r²SCAN+U single point (32 atoms, 64 k-points, spin-polarised, light settings): 34 s on 16 vCPUs (Intel Xeon).", "r²SCAN+U search for the lowest filling of the orbitals, 2 runs (spin-polarised, light settings): 23 s (32 atoms, 8 k-points) and 50 s (16 atoms, 16 k-points) on 4 vCPUs (Intel Xeon).", "r²SCAN+U single point, 10 runs: from 11 s (16 atoms, 128 k-points, light settings) to 43 s (32 atoms, 64 k-points, spin-polarised, light settings) on 4 vCPUs (Intel Xeon), summing to 3.8 min.", "r²SCAN+U single point, 6 runs (spin-polarised): from 6 s (32 atoms, 64 k-points, light settings) to 71 s (32 atoms, 294 k-points) on 16 vCPUs, summing to 2.5 min.", "r²SCAN+U relaxation, 2 runs (spin-polarised): 20 s (16 atoms, 294 k-points, 6 steps) and 37 s (32 atoms, 150 k-points, 5 steps) on 16 vCPUs (Intel Xeon).", "r²SCAN+U single point with band energies (32 atoms, 294 k-points, bands at 160 k-points, spin-polarised): 1.8 min on 16 vCPUs (Intel Xeon).", "Together these used 2.2 vCPU-hours."]}}